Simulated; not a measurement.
{"formula": "C11H8Cl2CuN2O", "space_group": "P-1", "property": "relaxed structure and formation energy", "method": {"name": "r²SCAN+rVV10", "program": "dft", "known_error": "On molecular and organic crystals with hydrogen in our tests, none with a Hubbard U, it put 14 formation energies 0.1 eV per atom below their measured enthalpies, and made volumes 5% too small, on average. Its competing phases and elements may have used any of our builds. Put on one zero, their energies agreed within 0.13 meV per atom in nine of ten, but about one magnetic run in fifty ended in another state."}, "notes": ["The hull is built from a list of measured and predicted phases of these elements, in the same method. Most of those were relaxed by a learned potential and then loosely by DFT, which in a few left the potential's cell as it was.", "In our tests the cohesive energies of 22 transition metals missed by 0.4 eV per atom on average, and a compound carries its elements' errors in proportion.", "The formation energy leaves out zero-point energy, which matters with so much hydrogen.", "The cohesive energy is relative to free atoms, and not to free molecules.", "An organic compound can lie far above the hull and still keep, since its bonds change only over high barriers.", "The groups are judged by their atoms' distances, and leave out bonds to metals.", "A label such as N1 counts that element's sites, in the structure's order.", "The formation energy is relative to N₂ molecules, H₂ molecules, fcc Cu, graphite, O₂ molecules and Cl₂ molecules.", "Our list of phases has no other structure of this formula, so none was compared.", "r²SCAN binds monovalent Cu in halides too weakly against divalent Cu and the metal, by 0.3 to 0.5 eV for each Cu atom in our tests against measurement. So it makes the real CuCl, CuBr and CuI unstable, and halides with less Cu too stable.", "Without a U, the gap in r²SCAN+rVV10 of a compound with moments on an open d shell can be several times too narrow.", "r²SCAN+rVV10 can choose the wrong magnetic order, or give one to a crystal that really has none."], "caution": "Some of these results are doubtful; see the notes after them.", "structure": {"cell": {"a": 7.202, "b": 8.453, "c": 9.869, "alpha": 86.02, "beta": 70.46, "gamma": 75.18}, "sites": [["N", "2i", 0.0375, 0.2493, 0.148], ["N", "2i", 0.2283, 0.9642, 0.259], ["H", "2i", 0.0193, 0.4602, 0.6165], ["H", "2i", 0.132, 0.7449, 0.9835], ["H", "2i", 0.2237, 0.731, 0.2156], ["H", "2i", 0.2829, 0.6131, 0.4381], ["H", "2i", 0.289, 0.0939, 0.5514], ["H", "2i", 0.3054, 0.3249, 0.7073], ["H", "2i", 0.3215, 0.8001, 0.6122], ["H", "2i", 0.3676, 0.4754, 0.8921], ["Cu", "2i", 0.2274, 0.0343, 0.0604], ["C", "2i", 0.0496, 0.5179, 0.6986], ["C", "2i", 0.0687, 0.3272, 0.2497], ["C", "2i", 0.1145, 0.6781, 0.9012], ["C", "2i", 0.2102, 0.4444, 0.7477], ["C", "2i", 0.2167, 0.2444, 0.3245], ["C", "2i", 0.2444, 0.5269, 0.85], ["C", "2i", 0.2466, 0.0643, 0.3509], ["C", "2i", 0.2395, 0.8069, 0.2929], ["C", "2i", 0.2786, 0.0085, 0.4792], ["C", "2i", 0.2725, 0.7423, 0.4183], ["C", "2i", 0.2936, 0.8449, 0.5133], ["O", "2i", 0.2817, 0.3261, 0.3866], ["Cl", "2i", 0.1752, 0.0712, 0.8451], ["Cl", "2i", 0.4818, 0.8023, 0.9702]], "relaxed_in": "r²SCAN+rVV10", "before_relaxation": {"source": "a measured one from the Crystallography Open Database", "space_group": "P-1", "cell": {"a": 7.314, "b": 8.754, "c": 9.931, "alpha": 85.22, "beta": 71.46, "gamma": 73.65}, "sites": [["N", "2i", 0.0347, 0.2467, 0.1471], ["N", "2i", 0.2319, 0.9683, 0.2602], ["H", "2i", 0.017, 0.481, 0.65], ["H", "2i", 0.128, 0.737, 0.975], ["H", "2i", 0.239, 0.748, 0.227], ["H", "2i", 0.276, 0.65, 0.442], ["H", "2i", 0.281, 0.083, 0.53], ["H", "2i", 0.304, 0.357, 0.721], ["H", "2i", 0.312, 0.826, 0.597], ["H", "2i", 0.337, 0.481, 0.897], ["Cu", "2i", 0.2275, 0.036, 0.0607], ["C", "2i", 0.0487, 0.5233, 0.7096], ["C", "2i", 0.0653, 0.3244, 0.2462], ["C", "2i", 0.1163, 0.6806, 0.9035], ["C", "2i", 0.2042, 0.4488, 0.7627], ["C", "2i", 0.2124, 0.2416, 0.3232], ["C", "2i", 0.2405, 0.5301, 0.8591], ["C", "2i", 0.2448, 0.066, 0.3525], ["C", "2i", 0.2467, 0.8162, 0.296], ["C", "2i", 0.2749, 0.0123, 0.4812], ["C", "2i", 0.2773, 0.7547, 0.4233], ["C", "2i", 0.2921, 0.8547, 0.5163], ["O", "2i", 0.2789, 0.3202, 0.3813], ["Cl", "2i", 0.1662, 0.0745, 0.8489], ["Cl", "2i", 0.4807, 0.8096, 0.975]]}}, "values": {"formation_energy_eV_per_atom": -0.144, "energy_above_hull_meV_per_atom": 278, "cohesive_energy_eV_per_atom": 5.05, "band_gap_eV": 1.4, "gap_is_direct": false, "least_direct_gap_eV": 1.54, "density_g_per_cm3": 1.93, "volume_Å3_per_atom": 10.95, "magnetic_order": "ferromagnetic", "kind_of_order_is_decided_in_this_method": false, "net_moment_μB_per_formula_unit": 1.0, "covalent_groups_of_non_metals_per_formula_unit": {"C11H8N2O": 1}, "dimensions_of_bonding": 0, "is_polar": false, "nearest_neighbours_Å": {"H–C": 1.08, "C–O": 1.22, "N–C": 1.33, "N–Cu": 2.01, "Cu–Cl": 2.27}, "neighbours": {"N1 and N2": "2 C at 1.33 to 1.35 Å (119° apart) and 1 Cu at 2.01 to 2.02 Å", "H1, H2, H3, H4, H5, H6, H7 and H8": "1 C at 1.08 Å", "Cu": "2 N at 2.01 and 2.02 Å (88° apart) and 4 Cl (2 at 2.27 to 2.30, 1 at 2.72 and 1 at 3.08 Å) [CuN₂Cl₄ octahedron, uneven bonds, angles 82 to 106°]", "C1, C4, C6, C9, C10 and C11": "1 H at 1.08 Å and 2 C at 1.38 to 1.39 Å (C–C–C 118 to 119°)", "C2 and C7": "1 N at 1.34 to 1.35 Å and 2 C at 1.39 to 1.50 Å", "C3 and C8": "1 H at 1.08 Å, 1 N at 1.33 to 1.34 Å and 1 C at 1.39 Å (N–C–C 123°)", "C5": "1 O at 1.22 Å and 2 C at 1.50 Å", "O": "1 C at 1.22 Å", "Cl1": "2 Cu at 2.27 and 3.08 Å (96° apart)", "Cl2": "2 Cu at 2.30 and 2.72 Å (91° apart)"}, "shortest_distances_of_other_pairs_Å": {"Cu–C": 2.9, "Cu–Cu": 3.6}, "lowest_mixture_of_other_formulas": [{"formula": "NH4Cl", "space_group": "P-43m", "share_of_atoms": 0.48, "formation_energy_eV_per_atom": -0.706, "structure_is_from": "the Materials Project"}, {"formula": "C", "share_of_atoms": 0.42}, {"formula": "CO2", "space_group": "Pa-3", "share_of_atoms": 0.06, "formation_energy_eV_per_atom": -1.384, "structure_is_from": "the Materials Project"}, {"formula": "Cu", "share_of_atoms": 0.04}], "energy_above_that_mixture_meV_per_atom": 278}, "measured": ["Measured at an unlisted temperature: a = 7.314 Å, b = 8.754 Å, c = 9.931 Å, α = 85.22°, β = 71.46° and γ = 73.65° (Mariezcurrena et al., Acta Crystallographica C, 1999; COD 2009355). The relaxed volume is 5.4% smaller. In the measured cell, the relaxed fractional coordinates put every atom but H within 0.15 Å of its measured place, and every H within 0.39 Å. A measured place of H is often rough, above all where it was found with X-rays, which hardly see H and put it too near the atom that it is bonded to."], "notes_on_the_results": {"notes": ["DFT reaches this structure both by itself and after a learned potential has taken the relaxation's first steps. No distortion of lower symmetry was looked for, except any that an order of spins or orbitals brings, so the crystal may be unstable against one.", "Another state ties with parallel spins, which are shown by convention.", "The lowest orders that were compared lie within 1 meV per magnetic atom of each other, so in this method the crystal would order only below about 10 K, if at all, unless other pairs of spins couple more strongly.", "Its volume ends 5% smaller than in the measured structure from which it began. The calculation leaves out thermal and zero-point expansion.", "Through its 2 N and 4 Cl, Cu shares edges with 2 Cu. That count leaves out C and O.", "The strongest bonds, judged by their lengths, form separate Cu₂C₂₂O₂N₄H₁₆Cl₄ groups, and the shortest contact between those is H–H at 2.44 Å. Between atoms other than H it is Cu–Cl at 3.08 Å.", "The magnetic order is undecided, since the lowest states are too close to rank with confidence.", "The gap depends on the order: in r²SCAN+rVV10 and on the same k-points, another state, with opposed spins and no net moment, has a gap that is 0.08 eV wider.", "The band gap runs from the top of the valence bands at the zone-boundary point k = (0, 0.5, −0.5) in the majority spin to the bottom of the conduction bands at a point near k = (0.44, 0.36, 0.1) in the other. The least direct gap within one spin lies at a point near k = (0.22, 0.2, 0.14). Here k is in the reciprocal axes of the conventional cell."]}, "run_times": {"relaxation_and_ground_state": ["The learned potential PET-MAD, first guess at the structure, which DFT may not use (50 atoms): 23 s on 4 vCPUs (Intel Xeon).", "r²SCAN+rVV10 single point, 23 runs: from 5 s (50 atoms, 12 k-points, light settings) to 20 s (100 atoms, 6 k-points, spin-polarised, light settings) on 16 vCPUs, summing to 4.6 min.", "r²SCAN+rVV10 relaxation, 7 runs (spin-polarised): from 12 s (50 atoms, 18 k-points, 2 steps) to 84 s (100 atoms, 48 k-points, 2 steps) on 16 vCPUs, summing to 6.7 min.", "r²SCAN+rVV10 single point with band energies, 3 runs (50 atoms, 96 k-points, spin-polarised): from 66 s (bands at 92 k-points) to 2.0 min (bands at 52 k-points) on 16 vCPUs, summing to 4.4 min.", "Together these used 4.2 vCPU-hours."]}}